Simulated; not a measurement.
{"formula": "ScZr3Al8", "space_group": "P3m1", "property": "optical response and colour of a metal", "method": {"name": "r²SCAN", "program": "dft", "known_error": "In our tests on 21 metals, its reflectance near 633 nm missed the measured one by 4 percentage points in the median, but by 19 to 28 in copper, TiN and AuAl₂, and in an earlier test by 38 in VN."}, "notes": ["The spectrum is that of independent particles, without local fields or spin–orbit coupling. The free electrons' damping isn't calculated, but taken as 0.1 eV. The transitions between bands are smeared by 0.1 eV, and their lifetimes, which would smooth peaks and dips, are left out.", "A reflectance is a flat surface's at normal incidence, and the colour is that of its mirror reflection in daylight. They and ε are means over polarisations. The film is free-standing and has that mean ε, and the sunlight is AM1.5G. The sphere is far smaller than the wavelength, and a value for a range is a mean over photon energy.", "The lowest plasmon is taken as the first energy at which ε₁ rises through zero with an ε₂ under 2, or under 5 if that zero is sharp. The strongest peak of energy loss can lie far higher. Over 8 eV ε₁ often grazes zero, so the plasmon can be many eV wide, and another zero could have counted. Its energy hasn't been tested against measurement."], "structure": {"cell": {"a": 5.288, "c": 8.747}, "sites": [["Sc", "1a", 0, 0, 0], ["Zr", "1a", 0, 0, 0.3685], ["Zr", "1b", "1/3", "2/3", 0.4991], ["Zr", "1b", "1/3", "2/3", 0.8664], ["Al", "1c", "2/3", "1/3", 0.4333], ["Al", "1c", "2/3", "1/3", 0.9339], ["Al", "3d", 0.4958, 0.5042, 0.1849], ["Al", "3d", 0.8372, 0.1628, 0.6825]], "relaxed_in": "r²SCAN", "starting_structure": "a calculated one from the Alexandria database"}, "values": {"unscreened_plasma_energy_of_free_electrons_eV": 2.37, "polarisation_of_plasmon_and_onset": "none, as they are those of the mean ε", "lowest_plasmon_eV": 16.12, "interband_onset_eV": null, "reflectance_percent": {"450 nm": 53, "550 nm": 55, "633 nm": 56, "650 nm": 56}, "permittivity_at_633_nm": {"ε1": 4.0, "ε2": 26}, "interband_ε2": {"0.5 eV": 56, "0.75 eV": 47, "1 eV": 43, "1.25 eV": 40, "1.5 eV": 29, "2 eV": 26, "3 eV": 19, "5 eV": 11}, "colour_CIELAB": {"L*": 79, "a*": 0, "b*": 2, "C*": 2}, "sunlight_absorbed_by_an_opaque_piece_percent": 42, "daylight_through_a_10_nm_film_percent": 18, "width_of_hyperbolic_range_eV": 0.0, "absorption_of_a_small_sphere_in_water_um2_per_um3": {"400 to 700 nm": 11, "700 to 1350 nm": 4.0}, "mean_interband_ε2_from_800_to_2500_nm": 42}, "ground_state": {"method": "r²SCAN", "program": "dft", "energy_above_hull_meV_per_atom": 6, "magnetic_order": "none"}, "notes_on_the_results": {"notes": ["The free electrons' plasma energy is 2.37 eV (2.3 across c and 2.4 along c). The mean ε₁ first rises through zero at 0.36 eV, but with an ε₂ of 75 that is too damped to count as a plasmon. The lowest zero that is sharp, or has little loss, is the plasmon at 16.12 eV.", "The mean ε₂ of the transitions between bands is already over 1 at 0.3 eV, the lowest energy that is looked at, so no onset is given. A clear window, in which it stays under 1 just above the plasmon, is looked for only where the plasmon lies under 5 eV.", "The absorption of a small sphere of it in water has no strong, clear peak between 0.5 and 5 eV, but rises to 49 μm² per μm³ by 5 eV. The sphere's plasmon needs ε₁ near −3.5 and a small ε₂.", "From 1.27 eV to 1.72 eV, ε₁ is negative for one polarisation and positive for another, and that is the widest of several such stretches. But to count as hyperbolic it has to be larger in size than ε₂ in both, and no such range is 0.05 eV wide. Within that stretch it comes nearest at 1.40 eV, where ε is 6.8 + 31i across c and −6.1 + 36i along c."]}, "run_times": {"this_property": ["r²SCAN single point with independent-particle optics (12 atoms, 320 k-points, 119 bands, k·p interpolation between the k-points): 80 s on 4 vCPUs (AMD EPYC)."]}}